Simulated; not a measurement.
{"formula": "LiNdP4N8", "space_group": "Pnma", "property": "phonon spectrum", "method": {"name": "harmonic phonons by finite displacements in r²SCAN", "program": "Our DFT code for the forces and phonopy 4.13 for the interpolation, with our own scripts for the force constants and sums", "known_error": "In our tests of r²SCAN on insulators without moments, the highest optical frequency at Γ, without any longitudinal shift, was typically 1.3% from the measured one (91 crystals) and the entropy at 298 K 1.2% (62), with nine in ten within about 6 and 4%, but one soft polar mode was 30% too low."}, "notes": ["The force constants are from frozen waves at 8 distinct wavevectors, on a superlattice that is at least 15 Å across.", "The LO–TO splitting is from Born charges and ε∞ found by perturbation theory in our DFT code with r²SCAN.", "The optical frequencies at Γ are without the shift of the longitudinal modes.", "The sums over the modes are given whether or not the crystal survives to each temperature, and leave out anharmonicity and thermal expansion.", "The sums also lack the part of the 4f electrons that are held in the core.", "An instability between the calculated wavevectors could be missed, as could a weak one to a uniform strain.", "The Debye temperature is that of a Debye spectrum with the same mean frequency, and can lie far from the usual one, which rests on the sound waves.", "The dispersion's lines are in the reciprocal axes of the conventional cell, and run from Γ up to the wave that doubles the primitive cell. A point with * is interpolated, which is least sure for the lowest branches, and can make a real mode imaginary. At ζ = 0 the longitudinal modes have their shift for that direction. Only the lowest and the highest modes are listed, and … stands for the rest.", "Wavevectors q are in the reciprocal axes of the conventional cell.", "Our tests of these vibrations against measurement had no crystal with a partly filled 4f shell in the core.", "The remaining notes are on the crystal's structure and ground state.", "Nd is calculated as trivalent, with its 4f electrons held in the core, so their moment and levels are left out. Its PAW file is pslibrary's, regenerated with an added f projector that was set by agreement with VASP.", "The gap in r²SCAN is usually too narrow, but the 4f levels that are left out, above all Pr's and Tb's, can really lie inside a wide gap, and make the real one narrower still."], "structure": {"cell": {"a": 8.745, "b": 7.881, "c": 9.135}, "sites": [["Li", "4c", 0.0531, 0.25, 0.0658], ["Nd", "4c", 0.4138, 0.25, 0.0855], ["P", "8d", 0.0704, 0.5628, 0.1908], ["P", "8d", 0.2289, 0.5591, 0.918], ["N", "4c", 0.199, 0.25, 0.42], ["N", "4c", 0.4766, 0.25, 0.6388], ["N", "8d", 0.0763, 0.5661, 0.8171], ["N", "8d", 0.1296, 0.5571, 0.3593], ["N", "8d", 0.1971, 0.0252, 0.0788]], "relaxed_in": "r²SCAN", "starting_structure": "a calculated one from the Materials Project"}, "values": {"has_imaginary_modes": false, "highest_frequency_cm-1": 1266, "optical_frequencies_at_gamma_cm-1": [95, 95, 102, 103, 103, 104, 107, 113, 113, 123, 149, 154, 155, 161, 164, 199, 199, 206, 213, 224, 226, 228, 230, 232, 235, 235, 238, 258, 261, 267, 269, 292, 292, 297, 307, 313, 320, 320, 322, 322, 322, 339, 344, 354, 354, 358, 364, 364, 365, 373, 377, 380, 386, 390, 398, 401, 402, 417, 422, 425, 434, 435, 436, 441, 443, 444, 450, 451, 462, 465, 466, 469, 470, 471, 472, 480, 494, 497, 500, 507, 513, 530, 531, 533, 541, 561, 565, 567, 571, 578, 586, 589, 594, 596, 600, 610, 610, 615, 622, 624, 628, 637, 652, 663, 665, 668, 685, 685, 698, 705, 710, 712, 718, 725, 753, 755, 766, 787, 794, 794, 799, 803, 821, 821, 830, 834, 836, 841, 860, 878, 907, 923, 945, 970, 980, 983, 990, 991, 994, 996, 1029, 1037, 1044, 1050, 1055, 1060, 1080, 1081, 1099, 1108, 1109, 1139, 1143, 1148, 1158, 1161, 1163, 1169, 1176, 1178, 1184, 1197, 1204, 1209, 1225], "highest_longitudinal_frequency_at_gamma_cm-1": 1266, "frequencies_at_zone_boundary_cm-1": {"q = (1/2, 0, 0)": [74, 74, 84, 84, 104, 104, 105, 105, 108, 108, 133, 133, 138, 138, 151, 151, 165, 165, 175, 175, 196, 196, 218, 218, 234, 234, 240, 240, 249, 249, 254, 254, 269, 269, 272, 272, 298, 298, 306, 306, 319, 319, 338, 338, 344, 344, 354, 354, 357, 357, 373, 373, 377, 377, 386, 386, 399, 399, 408, 408, 413, 413, 425, 425, 437, 437, 440, 440, 449, 449, 463, 463, 466, 466, 474, 474, 483, 483, 485, 485, 499, 499, 513, 513, 530, 530, 531, 531, 547, 547, 566, 566, 577, 577, 595, 595, 608, 608, 609, 609, 620, 620, 633, 633, 642, 642, 667, 667, 692, 692, 696, 696, 704, 704, 715, 715, 761, 761, 765, 765, 791, 791, 795, 795, 807, 807, 824, 824, 831, 831, 864, 864, 879, 879, 945, 945, 978, 978, 985, 985, 989, 989, 1019, 1019, 1032, 1032, 1052, 1052, 1089, 1089, 1100, 1100, 1131, 1131, 1146, 1146, 1152, 1152, 1165, 1165, 1177, 1177, 1195, 1195, 1198, 1198, 1218, 1218], "q = (0, 1/2, 0)": [79, 79, 93, 93, 100, 100, 105, 105, 105, 105, 119, 119, 137, 137, 156, 156, 174, 174, 199, 199, 199, 199, 221, 221, 229, 229, 247, 247, 249, 249, 268, 268, 270, 270, 279, 279, 281, 281, 294, 294, 312, 312, 332, 332, 347, 347, 353, 353, 369, 369, 373, 373, 383, 383, 386, 386, 394, 394, 398, 398, 404, 404, 411, 411, 422, 422, 443, 443, 448, 448, 461, 461, 463, 463, 480, 480, 488, 488, 496, 496, 497, 497, 525, 525, 526, 526, 549, 549, 565, 565, 572, 572, 576, 576, 585, 585, 595, 595, 607, 607, 621, 621, 625, 625, 640, 640, 663, 663, 673, 673, 680, 680, 728, 728, 735, 735, 760, 760, 772, 772, 779, 779, 782, 782, 806, 806, 823, 823, 853, 853, 881, 881, 888, 888, 913, 913, 978, 978, 985, 985, 991, 991, 1015, 1015, 1042, 1042, 1046, 1046, 1072, 1072, 1109, 1109, 1132, 1132, 1140, 1140, 1148, 1148, 1161, 1161, 1171, 1171, 1176, 1176, 1214, 1214, 1250, 1250], "q = (0, 0, 1/2)": [80, 80, 82, 82, 104, 104, 104, 104, 114, 114, 123, 123, 125, 125, 147, 147, 181, 181, 182, 182, 204, 204, 226, 226, 234, 234, 241, 241, 249, 249, 255, 255, 264, 264, 265, 265, 307, 307, 309, 309, 313, 313, 323, 323, 336, 336, 346, 346, 356, 356, 359, 359, 383, 383, 393, 393, 404, 404, 416, 416, 418, 418, 428, 428, 430, 430, 439, 439, 455, 455, 455, 455, 458, 458, 473, 473, 481, 481, 491, 491, 510, 510, 515, 515, 533, 533, 534, 534, 560, 560, 567, 567, 581, 581, 584, 584, 598, 598, 601, 601, 624, 624, 636, 636, 653, 653, 667, 667, 678, 678, 689, 689, 702, 702, 730, 730, 740, 740, 745, 745, 789, 789, 807, 807, 818, 818, 826, 826, 833, 833, 862, 862, 901, 901, 927, 927, 974, 974, 990, 990, 990, 990, 1039, 1039, 1049, 1049, 1049, 1049, 1079, 1079, 1098, 1098, 1106, 1106, 1148, 1148, 1157, 1157, 1160, 1160, 1179, 1179, 1193, 1193, 1202, 1202, 1217, 1217], "q = (1/2, 0, 1/2)": [89, 89, 94, 94, 97, 97, 106, 106, 110, 110, 135, 135, 136, 136, 141, 141, 163, 163, 177, 177, 197, 197, 221, 221, 232, 232, 234, 234, 255, 255, 258, 258, 260, 260, 281, 281, 298, 298, 302, 302, 324, 324, 329, 329, 334, 334, 362, 362, 363, 363, 363, 363, 381, 381, 382, 382, 399, 399, 411, 411, 417, 417, 423, 423, 428, 428, 441, 441, 444, 444, 461, 461, 466, 466, 469, 469, 485, 485, 495, 495, 504, 504, 513, 513, 532, 532, 547, 547, 549, 549, 553, 553, 584, 584, 587, 587, 597, 597, 601, 601, 623, 623, 628, 628, 662, 662, 673, 673, 686, 686, 692, 692, 701, 701, 732, 732, 738, 738, 747, 747, 792, 792, 802, 802, 819, 819, 823, 823, 837, 837, 862, 862, 892, 892, 931, 931, 978, 978, 985, 985, 997, 997, 1015, 1015, 1041, 1041, 1043, 1043, 1089, 1089, 1100, 1100, 1123, 1123, 1149, 1149, 1153, 1153, 1159, 1159, 1175, 1175, 1199, 1199, 1203, 1203, 1216, 1216], "q = (0, 1/2, 1/2)": [93, 93, 98, 98, 100, 100, 100, 100, 115, 115, 130, 130, 151, 151, 151, 151, 179, 179, 195, 195, 213, 213, 215, 215, 226, 226, 241, 241, 249, 249, 257, 257, 266, 266, 282, 282, 286, 286, 299, 299, 311, 311, 318, 318, 324, 324, 356, 356, 359, 359, 375, 375, 383, 383, 383, 383, 394, 394, 396, 396, 414, 414, 419, 419, 423, 423, 446, 446, 457, 457, 458, 458, 466, 466, 476, 476, 492, 492, 493, 493, 510, 510, 526, 526, 536, 536, 543, 543, 555, 555, 573, 573, 576, 576, 582, 582, 592, 592, 600, 600, 612, 612, 618, 618, 653, 653, 655, 655, 669, 669, 699, 699, 734, 734, 738, 738, 739, 739, 758, 758, 789, 789, 795, 795, 821, 821, 832, 832, 845, 845, 877, 877, 886, 886, 904, 904, 979, 979, 983, 983, 1001, 1001, 1018, 1018, 1044, 1044, 1054, 1054, 1062, 1062, 1108, 1108, 1133, 1133, 1139, 1139, 1157, 1157, 1161, 1161, 1165, 1165, 1173, 1173, 1212, 1212, 1249, 1249], "q = (1/2, 1/2, 0)": [96, 96, 96, 96, 108, 108, 108, 108, 110, 110, 110, 110, 152, 152, 152, 152, 181, 181, 181, 181, 214, 214, 214, 214, 236, 236, 236, 236, 253, 253, 253, 253, 262, 262, 262, 262, 297, 297, 297, 297, 313, 313, 313, 313, 352, 352, 352, 352, 373, 373, 373, 373, 385, 385, 385, 385, 396, 396, 396, 396, 420, 420, 420, 420, 436, 436, 436, 436, 446, 446, 446, 446, 472, 472, 472, 472, 487, 487, 487, 487, 513, 513, 513, 513, 543, 543, 543, 543, 559, 559, 559, 559, 574, 574, 574, 574, 608, 608, 608, 608, 619, 619, 619, 619, 650, 650, 650, 650, 691, 691, 691, 691, 728, 728, 728, 728, 770, 770, 770, 770, 780, 780, 780, 780, 815, 815, 815, 815, 860, 860, 860, 860, 901, 901, 901, 901, 983, 983, 983, 983, 1001, 1001, 1001, 1001, 1046, 1046, 1046, 1046, 1092, 1092, 1092, 1092, 1137, 1137, 1137, 1137, 1163, 1163, 1163, 1163, 1169, 1169, 1169, 1169, 1228, 1228, 1228, 1228], "q = (1/2, 1/2, 1/2)": [96, 96, 96, 96, 101, 101, 101, 101, 123, 123, 123, 123, 155, 155, 155, 155, 174, 174, 174, 174, 206, 206, 206, 206, 241, 241, 241, 241, 258, 258, 258, 258, 275, 275, 275, 275, 282, 282, 282, 282, 318, 318, 318, 318, 348, 348, 348, 348, 369, 369, 369, 369, 381, 381, 381, 381, 399, 399, 399, 399, 418, 418, 418, 418, 431, 431, 431, 431, 448, 448, 448, 448, 478, 478, 478, 478, 487, 487, 487, 487, 521, 521, 521, 521, 543, 543, 543, 543, 555, 555, 555, 555, 577, 577, 577, 577, 602, 602, 602, 602, 612, 612, 612, 612, 654, 654, 654, 654, 694, 694, 694, 694, 737, 737, 737, 737, 747, 747, 747, 747, 788, 788, 788, 788, 831, 831, 831, 831, 855, 855, 855, 855, 897, 897, 897, 897, 985, 985, 985, 985, 1000, 1000, 1000, 1000, 1046, 1046, 1046, 1046, 1091, 1091, 1091, 1091, 1137, 1137, 1137, 1137, 1165, 1165, 1165, 1165, 1166, 1166, 1166, 1166, 1228, 1228, 1228, 1228]}, "dispersion_cm-1": {"(ζ, 0, 0)": {"ζ = 0": [0, 0, 0, 95, 95, 102, 103, 103, 104, 107, 113, 115, 123, 154, 155, 161, 164, "…", 1197, 1203, 1204, 1209, 1225], "ζ = 1/4*": [41, 49, 74, 90, 99, 101, 103, 104, 105, 107, 112, 120, 126, 148, 158, "…", 1197, 1201, 1201, 1213, 1223], "ζ = 1/2": [74, 74, 84, 84, 104, 104, 105, 105, 108, 108, 133, 133, 138, 138, 151, 151, 165, 165, 175, 175, 196, 196, 218, 218, 234, 234, 240, 240, 249, 249, "…", 1165, 1165, 1177, 1177, 1195, 1195, 1198, 1198, 1218, 1218]}, "(0, ζ, 0)": {"ζ = 0": [0, 0, 0, 95, 102, 103, 103, 104, 107, 110, 113, 113, 123, 149, 155, 161, 164, 166, "…", 1184, 1204, 1209, 1225, 1266], "ζ = 1/4*": [45, 51, 87, 97, 99, 100, 104, 105, 106, 108, 114, 117, 123, 143, 152, "…", 1177, 1210, 1212, 1233, 1262], "ζ = 1/2": [79, 79, 93, 93, 100, 100, 105, 105, 105, 105, 119, 119, 137, 137, 156, 156, 174, 174, 199, 199, 199, 199, 221, 221, 229, 229, 247, 247, 249, 249, "…", 1161, 1161, 1171, 1171, 1176, 1176, 1214, 1214, 1250, 1250]}, "(0, 0, ζ)": {"ζ = 0": [0, 0, 0, 95, 95, 102, 103, 103, 104, 108, 113, 113, 123, 149, 154, 161, 164, 177, "…", 1197, 1204, 1204, 1209, 1225], "ζ = 1/4*": [44, 47, 77, 97, 98, 101, 103, 104, 105, 109, 110, 114, 123, 147, 150, "…", 1199, 1201, 1203, 1211, 1222], "ζ = 1/2": [80, 80, 82, 82, 104, 104, 104, 104, 114, 114, 123, 123, 125, 125, 147, 147, 181, 181, 182, 182, 204, 204, 226, 226, 234, 234, 241, 241, 249, 249, "…", 1160, 1160, 1179, 1179, 1193, 1193, 1202, 1202, 1217, 1217]}}, "density_of_states": {"bin_width_cm-1": 100, "percent_of_modes": [3, 9, 11, 12, 13, 10, 9, 7, 6, 5, 5, 8, 2]}, "mean_frequency_cm-1": 581, "mean_frequency_by_element_cm-1": {"Li": 427, "Nd": 122, "P": 587, "N": 655}, "debye_temperature_of_the_mean_frequency_K": 1115, "widest_gap_cm-1": 13, "branch_groups": [{"branches": 136, "range_cm-1": [0, 957], "kinetic_energy_percent": {"N": 51, "P": 31}}, {"branches": 32, "range_cm-1": [970, 1266], "kinetic_energy_percent": {"N": 83, "P": 17}}], "zero_point_energy_meV_per_atom": 108.1, "vibrational_free_energy_meV_per_atom": {"50 K": 108, "100 K": 107, "200 K": 103, "298 K": 93, "600 K": 36, "1000 K": -88}, "vibrational_entropy_J_per_K_mol_atoms": {"50 K": 0.5, "100 K": 2.3, "200 K": 6.9, "298 K": 11.7, "600 K": 24.0, "1000 K": 35.3}, "isochoric_heat_capacity_J_per_K_mol_atoms": {"50 K": 1.3, "100 K": 4.1, "200 K": 9.8, "298 K": 14.2, "600 K": 20.7, "1000 K": 23.2}, "isochoric_specific_heat_at_298_K_J_per_g_K": 0.512, "mean_on_site_force_constant_N_per_m": {"Li": 78, "Nd": 162, "P": 778, "N": 444}, "rms_displacement_along_one_axis_at_298_K_Å": {"Li": 0.095, "Nd": 0.068, "P": 0.052, "N": 0.069}, "rms_displacement_along_one_axis_at_0_K_Å": {"Li": 0.078, "Nd": 0.033, "P": 0.036, "N": 0.051}, "rms_displacement_by_axis_at_298_K_Å": {"Li": {"a": 0.098, "b": 0.093, "c": 0.092}, "Nd": {"a": 0.069, "b": 0.069, "c": 0.065}, "P": {"a": 0.053, "b": 0.051, "c": 0.051}, "N": {"a": 0.071, "b": 0.067, "c": 0.068}}}, "ground_state": {"method": "r²SCAN", "program": "our DFT code", "energy_above_hull_meV_per_atom": 0, "magnetic_order_without_4f_moments": "none"}, "notes_on_the_results": {"notes": ["The zone's boundary is listed only where a wave doubles the cell. The softest mode there has 64% of its kinetic energy on Nd, 18% on P and 17% on N, and moves the atoms mostly along b. Nd moves furthest."]}, "run_times": {"this_property": ["Our DFT code, r²SCAN single point (56 atoms, 16 k-points): 42 s on 4 vCPUs (Intel Xeon).", "Our DFT code, r²SCAN single point, 200 runs: from 11 s (56 atoms, 16 k-points) to 2.6 min (112 atoms, 8 k-points) on 16 vCPUs, summing to 94 min.", "Our DFT code, r²SCAN DFPT permittivity and Born charges with their ground state (56 atoms, 3×3×3 k-mesh, 4×4×4 k-mesh for the field's response in a reduced basis): 6.0 min on 16 vCPUs (AMD EPYC).", "phonopy, phonon spectrum and thermal properties from given force constants (56 atoms): 12 s on 4 vCPUs (AMD EPYC).", "phonopy, phonon density of states from given force constants (56 atoms): 4 s on 4 vCPUs (AMD EPYC).", "phonopy, phonon dispersion from given force constants (56 atoms): 3 s on 4 vCPUs (AMD EPYC).", "Together these used 27 vCPU-hours."]}}